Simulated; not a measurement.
{"material": "amorphous SiO₂/largely crystalline HfO₂ with an oxide layer of 75% Li and 25% Mo", "family": "dipole layers between amorphous silica and largely crystalline hafnia", "design": {"dopant": "Mo", "codopant": "Li", "share": 75}, "added_cations_1e14_per_cm2": {"Li": 5.44, "Mo": 1.81}, "method": "Learned potentials made this structure. NEP89 quenched the two films, and PET-MAD relaxed them, and then, with every mass set to 25 u, melted the middle of the stack at 5000 K, held it at 3200 K for 4.5 ps, cooled it to 1400 K in 9 ps and then to 100 K, and relaxed it. r²SCAN at 500 eV (PAW, Γ point, dipole correction) then relaxed it for up to 12 steps, towards 0.12 eV/Å. Atoms tagged 0 stayed where the potentials put them, and those tagged 2 moved as one body. The undoped stacks' and crystalline oxides' values were calculated beforehand in the DFT code, with the same PAW files. A threshold shift is the vacuum step of a blank, which is the same stack with a layer of HfO₂, less this stack's.", "check_against_measurements": "This method missed its check: for six elements, differences between mean shifts were 0.32 V off, where 0.25 was allowed and predicting no change gives 0.44. That supports a large change's direction, and not its size. The other quantities are unchecked. No measured shift was compared for Li. No measured shift was compared for Mo.", "limits": "There is no silicon channel, gate metal or fixed charge, and the layer was put at the interface by hand. The potentials have no explicit long-range electrostatics. PET-MAD's energies favour large dipoles more than r²SCAN's do, so it probably exaggerates differences between layers. The slab's free faces can set its gap. The melt's height is fixed by an assumed volume for each oxide, which the added thickness mostly repeats.", "note": "This is one small glass. Its step scatters from glass to glass by 0.6 to 1.2 V, depending on the layer, so only the mean of many is a prediction. A state's shares are as the DFT code divides it among the atoms, and another division would give other shares.", "zero_of_the_shifts": "The blank only adds HfO₂ to HfO₂, which should shift nothing, yet its vacuum step lies 0.26 ± 0.05 V from that of the stack with no layer, for an unknown cause. So the zero of these shifts is unsure by about that much, and those from the blank were mostly more negative than the measured ones.", "threshold_shift_of_all_cells_V": {"mean": -0.818, "standard_error": 0.082, "cells": 128, "mean_from_the_stack_with_no_layer": -0.553}, "r2SCAN": {"vacuum_step_hafnia_less_silica_eV": 0.104, "slab_gap_eV": 2.254, "highest_filled_state_shares": {"O": 0.96, "Si": 0.0, "Hf": 0.04, "Li": 0.0, "Mo": 0.0}, "lowest_empty_state_shares": {"O": 0.36, "Si": 0.0, "Hf": 0.03, "Li": 0.02, "Mo": 0.59}, "threshold_shift_V": -1.749, "largest_force_left_eV_per_angstrom": 0.077, "dopants": {"Li": {"effective_coordination_number": 3.48, "oxygen_bond_angstrom": 2.005, "share_of_its_oxygens_on_Si": 0.32, "share_of_its_oxygens_on_Hf": 0.63}, "Mo": {"effective_coordination_number": 4.24, "oxygen_bond_angstrom": 1.799, "share_of_its_oxygens_on_Si": 0.22, "share_of_its_oxygens_on_Hf": 0.44}}, "Si_O_Si_bridges": 45, "oxygens_on_one_Si": 6, "O_O_bonds": 0}, "structure_from_the_learned_potentials": {"cell_angstrom": [10.5, 10.5, 28.0], "elements": "O Si Si O O Si Si O O Si O O Si O O O O O Si O O O O O O O O O Si O O Si O O O Si Si O O O Si O O O Si O O Si O O Si Si Si O Si O O O O Si O O Si Si Si O Si Si O O O O O O Hf O Hf Hf O O O O Hf Hf O Hf O O O O O O Hf Hf O O Hf Hf O O Hf O O Hf Hf O O O O Hf Hf O O Hf O O Hf O O O O O Hf O O Hf O Hf O Hf O O O O Hf O O O Hf O O O O Hf O Li O O O Li O O Mo O O Mo O Li Li Li Li", "tags": "01110100000101101000111101010101000000001111011110100011100101011101100111221122212122111222121122112212222111121121112212121211122222121122112111111111111111111", "positions_angstrom": [[0.079, 10.281, 7.547], [6.082, 4.476, 12.956], [7.838, 5.374, 10.539], [0.758, 3.621, 9.707], [1.404, 2.57, 7.343], [6.586, 2.938, 8.986], [5.028, 10.358, 6.911], [2.867, 2.865, 5.233], [10.083, 4.404, 7.566], [9.795, 4.608, 5.955], [2.537, 8.238, 8.315], [6.894, 1.45, 9.612], [1.362, 2.436, 5.721], [8.929, 8.454, 11.41], [4.818, 0.803, 10.956], [9.0, 10.304, 5.388], [9.413, 5.17, 10.976], [5.268, 10.115, 8.49], [1.043, 3.939, 8.143], [8.203, 4.44, 5.604], [8.644, 9.093, 8.862], [7.613, 6.837, 9.868], [9.627, 2.622, 11.695], [0.586, 8.932, 10.023], [4.459, 1.349, 6.607], [10.472, 10.484, 12.144], [0.972, 0.906, 5.331], [3.847, 7.819, 11.294], [0.024, 10.211, 5.909], [0.963, 4.288, 12.23], [4.045, 9.175, 6.378], [4.606, 2.456, 11.059], [6.815, 3.069, 7.387], [0.403, 8.743, 5.388], [2.076, 5.134, 7.748], [9.358, 0.05, 8.599], [3.682, 5.298, 7.97], [0.218, 3.483, 5.194], [10.279, 6.094, 5.505], [7.656, 1.917, 5.268], [3.18, 6.518, 10.679], [0.716, 8.01, 12.614], [6.873, 5.342, 11.829], [3.059, 2.801, 11.383], [0.621, 7.326, 6.128], [3.976, 5.641, 9.521], [5.483, 3.135, 12.253], [5.909, 0.167, 9.868], [6.651, 9.364, 10.486], [2.228, 7.192, 5.918], [10.482, 8.958, 11.543], [4.264, 2.882, 6.079], [7.805, 0.562, 6.133], [8.265, 0.832, 7.678], [9.359, 1.042, 11.575], [5.082, 3.092, 9.635], [7.519, 4.109, 9.598], [6.435, 10.212, 6.129], [4.238, 3.925, 7.336], [10.426, 3.879, 11.067], [4.31, 6.599, 7.216], [1.618, 6.629, 10.08], [3.308, 7.849, 6.926], [2.572, 4.027, 12.369], [1.162, 7.781, 9.007], [9.525, 0.831, 9.97], [7.058, 3.302, 5.816], [7.924, 8.412, 10.123], [3.157, 5.442, 11.895], [5.545, 3.432, 5.199], [0.199, 7.421, 7.713], [7.104, 3.885, 14.112], [8.206, 6.134, 16.21], [8.859, 7.194, 19.095], [4.355, 3.658, 21.28], [0.474, 3.661, 22.754], [6.931, 7.959, 19.173], [8.59, 5.379, 18.211], [5.771, 5.413, 20.797], [3.241, 5.408, 20.992], [2.915, 0.157, 22.802], [1.961, 4.73, 16.165], [7.019, 1.907, 22.38], [3.637, 5.232, 15.1], [8.492, 5.409, 20.992], [7.02, 8.907, 22.38], [3.96, 9.368, 16.716], [2.9, 9.994, 14.054], [5.909, 9.051, 13.127], [8.164, 7.157, 22.804], [5.724, 3.661, 22.752], [5.768, 1.911, 20.795], [2.756, 0.556, 15.791], [1.77, 8.906, 22.382], [5.168, 5.56, 13.693], [2.144, 0.347, 18.052], [1.77, 5.407, 22.382], [4.357, 7.159, 21.281], [8.816, 6.029, 13.773], [0.047, 5.188, 17.659], [1.77, 1.908, 22.38], [0.474, 0.161, 22.753], [3.138, 6.653, 17.727], [9.607, 3.658, 21.28], [9.606, 7.16, 21.28], [0.473, 7.163, 22.756], [0.519, 1.912, 20.796], [4.339, 1.547, 16.521], [9.361, 0.091, 19.128], [1.286, 6.535, 16.943], [4.691, 5.462, 18.402], [3.242, 8.907, 20.992], [4.914, 4.761, 16.53], [5.574, 0.163, 17.331], [8.165, 0.157, 22.803], [0.94, 9.89, 15.821], [0.38, 10.18, 17.757], [4.268, 3.702, 19.114], [2.915, 7.155, 22.805], [3.241, 1.91, 20.991], [6.496, 0.346, 15.165], [8.492, 8.909, 20.992], [1.565, 8.501, 14.404], [2.916, 3.657, 22.806], [6.883, 9.146, 17.716], [9.606, 0.159, 21.279], [4.502, 10.437, 19.069], [8.569, 1.874, 18.564], [10.117, 1.66, 17.292], [4.355, 0.159, 21.279], [5.723, 0.162, 22.753], [0.521, 5.413, 20.798], [8.492, 1.909, 20.99], [5.723, 7.162, 22.755], [3.25, 8.78, 18.44], [0.52, 8.912, 20.796], [10.062, 3.973, 14.635], [4.764, 7.473, 19.22], [7.02, 5.407, 22.382], [5.77, 8.911, 20.797], [2.798, 7.051, 14.955], [8.967, 3.681, 19.232], [8.166, 3.657, 22.804], [0.379, 3.382, 16.369], [1.248, 8.331, 18.089], [3.437, 1.859, 18.906], [3.055, 3.783, 13.856], [6.659, 6.059, 18.345], [1.62, 2.109, 15.604], [10.363, 6.182, 12.628], [8.448, 9.108, 14.33], [8.583, 3.754, 16.659], [7.173, 10.09, 13.741], [6.8, 1.689, 17.797], [0.25, 7.37, 15.489], [8.467, 4.797, 14.982], [7.968, 0.721, 12.384], [5.164, 7.219, 12.591], [3.979, 9.514, 12.335], [8.947, 7.532, 15.168], [5.482, 2.973, 16.914]]}, "structure_after_r2SCAN": {"cell_angstrom": [10.5, 10.5, 28.0], "elements": "O Si Si O O Si Si O O Si O O Si O O O O O Si O O O O O O O O O Si O O Si O O O Si Si O O O Si O O O Si O O Si O O Si Si Si O Si O O O O Si O O Si Si Si O Si Si O O O O O O Hf O Hf Hf O O O O Hf Hf O Hf O O O O O O Hf Hf O O Hf Hf O O Hf O O Hf Hf O O O O Hf Hf O O Hf O O Hf O O O O O Hf O O Hf O Hf O Hf O O O O Hf O O O Hf O O O O Hf O Li O O O Li O O Mo O O Mo O Li Li Li Li", "tags": "01110100000101101000111101010101000000001111011110100011100101011101100111221122212122111222121122112212222111121121112212121211122222121122112111111111111111111", "positions_angstrom": [[0.079, 10.281, 7.547], [6.279, 4.342, 12.981], [7.94, 5.334, 10.538], [0.82, 3.585, 9.699], [1.404, 2.57, 7.343], [6.635, 2.93, 8.994], [5.028, 10.358, 6.911], [2.867, 2.865, 5.233], [10.083, 4.404, 7.566], [9.795, 4.608, 5.955], [2.537, 8.238, 8.315], [6.934, 1.432, 9.606], [1.362, 2.436, 5.721], [8.978, 8.479, 11.416], [4.859, 0.781, 10.941], [9.0, 10.304, 5.388], [9.522, 5.138, 10.929], [5.268, 10.115, 8.49], [1.043, 3.939, 8.143], [8.203, 4.44, 5.604], [8.661, 9.085, 8.857], [7.692, 6.811, 9.894], [9.729, 2.588, 11.704], [0.612, 8.887, 10.027], [4.459, 1.349, 6.607], [10.607, 10.461, 12.114], [0.972, 0.906, 5.331], [3.911, 7.798, 11.285], [0.024, 10.211, 5.909], [1.069, 4.282, 12.219], [4.045, 9.175, 6.378], [4.682, 2.436, 11.062], [6.815, 3.069, 7.387], [0.403, 8.743, 5.388], [2.076, 5.134, 7.748], [9.358, 0.05, 8.599], [3.682, 5.298, 7.97], [0.218, 3.483, 5.194], [10.279, 6.094, 5.505], [7.656, 1.917, 5.268], [3.234, 6.5, 10.681], [0.794, 7.95, 12.606], [7.026, 5.239, 11.848], [3.141, 2.805, 11.37], [0.621, 7.326, 6.128], [4.004, 5.623, 9.512], [5.609, 3.052, 12.241], [5.944, 0.152, 9.861], [6.681, 9.342, 10.465], [2.228, 7.192, 5.918], [10.554, 8.921, 11.564], [4.264, 2.882, 6.079], [7.805, 0.562, 6.133], [8.265, 0.832, 7.678], [9.464, 1.006, 11.586], [5.139, 3.092, 9.636], [7.6, 4.093, 9.567], [6.435, 10.212, 6.129], [4.238, 3.925, 7.336], [10.52, 3.849, 11.078], [4.31, 6.599, 7.216], [1.667, 6.599, 10.078], [3.308, 7.849, 6.926], [2.682, 4.016, 12.385], [1.179, 7.747, 9.014], [9.563, 0.816, 9.969], [7.058, 3.302, 5.816], [7.969, 8.397, 10.135], [3.253, 5.444, 11.912], [5.545, 3.432, 5.199], [0.199, 7.421, 7.713], [7.314, 3.682, 14.069], [8.475, 5.815, 16.191], [9.206, 6.863, 19.051], [4.755, 3.317, 21.239], [0.873, 3.32, 22.713], [7.296, 7.638, 19.131], [8.903, 5.038, 18.2], [6.17, 5.072, 20.756], [3.641, 5.067, 20.951], [3.315, -0.184, 22.762], [2.249, 4.432, 16.206], [7.418, 1.566, 22.339], [3.893, 5.031, 15.192], [8.892, 5.067, 20.951], [7.419, 8.566, 22.34], [4.315, 9.057, 16.674], [3.143, 9.736, 14.043], [6.104, 8.869, 13.094], [8.564, 6.815, 22.763], [6.124, 3.32, 22.711], [6.168, 1.57, 20.754], [3.064, 0.289, 15.808], [2.17, 8.564, 22.341], [5.354, 5.407, 13.728], [2.499, 0.053, 18.017], [2.169, 5.066, 22.342], [4.756, 6.817, 21.24], [9.121, 5.73, 13.765], [0.325, 4.933, 17.592], [2.169, 1.566, 22.339], [0.874, -0.18, 22.713], [3.502, 6.341, 17.593], [10.007, 3.317, 21.239], [10.006, 6.818, 21.24], [0.873, 6.821, 22.715], [0.919, 1.571, 20.756], [4.662, 1.241, 16.527], [9.7, -0.254, 19.105], [1.57, 6.284, 16.897], [5.027, 5.155, 18.378], [3.642, 8.566, 20.951], [5.237, 4.454, 16.526], [5.922, -0.147, 17.293], [8.565, -0.184, 22.762], [1.209, 9.638, 15.819], [0.724, 9.886, 17.765], [4.682, 3.351, 19.05], [3.314, 6.814, 22.764], [3.641, 1.569, 20.95], [6.794, 0.071, 15.163], [8.891, 8.568, 20.951], [1.765, 8.29, 14.39], [3.315, 3.316, 22.765], [7.233, 8.824, 17.675], [10.005, -0.182, 21.238], [4.87, 10.097, 19.034], [8.899, 1.535, 18.584], [10.46, 1.359, 17.315], [4.754, -0.182, 21.238], [6.123, -0.179, 22.712], [0.92, 5.071, 20.757], [8.892, 1.568, 20.949], [6.123, 6.82, 22.715], [3.625, 8.452, 18.39], [0.92, 8.57, 20.755], [10.326, 3.629, 14.629], [5.109, 7.156, 19.174], [7.42, 5.066, 22.341], [6.17, 8.57, 20.756], [2.984, 6.819, 14.95], [9.371, 3.341, 19.19], [8.565, 3.316, 22.764], [0.671, 3.088, 16.358], [1.615, 8.032, 18.054], [3.743, 1.528, 18.904], [3.19, 3.724, 13.844], [6.989, 5.742, 18.318], [1.941, 1.838, 15.585], [10.571, 6.094, 12.639], [8.687, 8.834, 14.227], [8.874, 3.436, 16.635], [7.411, 9.853, 13.703], [7.132, 1.366, 17.811], [0.475, 7.136, 15.488], [8.74, 4.492, 14.97], [8.104, 0.623, 12.41], [5.137, 7.086, 12.702], [4.116, 9.434, 12.332], [9.161, 7.227, 15.127], [5.684, 2.676, 17.148]]}, "run_times": ["melt and quench of 2 cells with the learned potential PET-MAD, 64 runs (161 atoms): 2,026 to 5,312 s each on 4 vCPUs (AMD EPYC, Intel Xeon).", "r²SCAN relaxation, 128 runs (161 atoms): 101 to 1,311 s each on 16 vCPUs (AMD EPYC, Intel Xeon).", "HSE06 single point, 4 runs (161 atoms): 416 to 1,036 s each on 16 vCPUs (AMD EPYC, Intel Xeon)."]}